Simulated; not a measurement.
{"formula": "La6AgGa5", "space_group": "Immm", "property": "electric field gradients and quadrupole couplings", "method": {"name": "r²SCAN", "program": "dft", "known_error": "In our tests on 74 crystals, 83 quadrupole couplings of various elements lay typically 10% from the measured ones, and within 25% four times in five, though small ones can be far off."}, "notes": ["The gradients are for atoms at rest. Vzz is the tensor's principal value of largest size. A coupling is the size of eQVzz/h, for the isotope's tabulated quadrupole moment Q (Stone, IAEA, INDC(NDS)-0833, 2021). A site's number counts its element's sites in the structure's order."], "caution": "Some of these results are doubtful; see the notes after them.", "values": {"sites": {"La1": {"Vzz_1e21_V_per_m2": -0.49, "asymmetry": 0.5, "isotope": "139La", "quadrupole_coupling_size_MHz": 2.43, "highest_NQR_line_MHz": 0.506}, "La2": {"Vzz_1e21_V_per_m2": 1.0, "asymmetry": 0.67, "isotope": "139La", "quadrupole_coupling_size_MHz": 4.97, "highest_NQR_line_MHz": 1.02}, "Ag": {"Vzz_1e21_V_per_m2": 0.78, "asymmetry": 0.04}, "Ga1": {"Vzz_1e21_V_per_m2": -4.31, "asymmetry": 0.04, "Vzz_axis": "along b", "isotope": "69Ga", "quadrupole_coupling_size_MHz": 17.8, "highest_NQR_line_MHz": 8.92}, "Ga2": {"Vzz_1e21_V_per_m2": 1.53, "asymmetry": 0.51, "Vzz_axis": "along b", "isotope": "69Ga", "quadrupole_coupling_size_MHz": 6.34, "highest_NQR_line_MHz": 3.3}, "Ga3": {"Vzz_1e21_V_per_m2": -0.66, "asymmetry": 0.25, "Vzz_axis": "along b", "isotope": "69Ga", "quadrupole_coupling_size_MHz": 2.72, "highest_NQR_line_MHz": 1.37}}}, "structure": {"cell": {"a": 5.348, "b": 7.591, "c": 16.046}, "sites": [["La", "4g", 0, 0.2545, 0], ["La", "8l", 0, 0.2482, 0.332], ["Ag", "2b", 0, 0.5, 0.5], ["Ga", "2c", 0.5, 0.5, 0], ["Ga", "4i", 0, 0, 0.1629], ["Ga", "4j", 0.5, 0, 0.3344]], "relaxed_in": "r²SCAN", "starting_structure": "a calculated one from the Alexandria database"}, "ground_state": {"method": "r²SCAN", "program": "dft", "energy_above_hull_meV_per_atom": 63, "magnetic_order": "none"}, "notes_on_the_results": {"notes": ["By Löwdin's projections, Ga1's p orbital along the axis of Vzz holds 0.86 electrons, and the two across it 0.69 each on average; Ga2's p orbital along the axis of Vzz holds 0.70 electrons, and the two across it 0.77 each on average; Ga3's p orbital along the axis of Vzz holds 0.72 electrons, and the two across it 0.71 each on average. These counts move charge from anions to cations, so they compare only between sites with like neighbours, and to about 0.03 electron. In our tests an imbalance of under 0.2 electron followed the gradient poorly.", "At La1, La2 and Ag, a coarser mesh of k-points may change the gradient by up to a quarter, or by 0.04 × 10²¹ V/m² where it is small."]}, "run_times": {"this_property": ["r²SCAN single point with electric field gradients (12 atoms, 560 k-points): 22 s on 16 vCPUs (AMD EPYC).", "r²SCAN single point with electric field gradients (12 atoms, 243 k-points): 35 s on 4 vCPUs (AMD EPYC).", "r²SCAN single point (12 atoms, 243 k-points): 47 s on 4 vCPUs (AMD EPYC).", "Together these used 11 vCPU-minutes."]}}